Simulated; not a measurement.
{"defect": "Hf in place of Si", "place": "8.1 Å into the Si from interface 2, the lower (001) face of Si under HfO₂", "stack": "HfO₂ on Si(001)", "series": ["Hf on the Si site of Si in a stack of HfO₂ on Si(001), by its depth at interface 2, the lower (001) face of Si under HfO₂"], "model": "The clean cell has 237 atoms and is 10.9 × 10.9 Å in the plane. It repeats 17 Å of Si and 14 Å of amorphous HfO₂, with no vacuum. The cell is a periodic stack of 17 Å of Si(001), at its own r²SCAN lattice in the plane, and 14 Å of amorphous HfO₂, of about 10.0 g/cm³. The channel's two faces have 24 Si–O and 4 Si–H bonds, and 2 Si–Si between their own atoms. The film has just enough oxygen to close every shell. The learned potentials NEP89 and PET-MAD melted the film and cooled it over about 160 ps, with restraints that kept the faces' chosen bonds, the layers and a small dipole, and kept it from crystallising. It was chosen from several such quenches for a clean gap and a weak field in the channel, in r²SCAN. r²SCAN made and undid 24 defects in it, to let it settle, and relaxed its atoms and its period. A real interface has many local structures, and this is only one model.", "method": "Plane-wave PAW DFT in our DFT code, with waves that fade out about a cutoff of 510 eV and end at 561, the one k-point (¼, ¼, ¼) and 0.01 eV of Gaussian smearing. The meta-GGA r²SCAN and the screened hybrid HSE06 each relaxed all the atoms, at a fixed lattice. The learned potential PET-MAD, which knows no charge, relaxed 46 starts near this site and proposed 13 forms. Rough neutral single points, and then the relaxed states' orbitals, suggested which charges could be stable with the Fermi level between about -0.3 and 1.4 eV on HSE06's scale below. No charge past ±4 was tried, nor past ±2 in a cell that differs from the clean one only by an O atom or an added H. r²SCAN relaxed the likeliest forms, and some that were built by rule, with the charge +2, +1, 0, −1, −2, −3 or −4. In each charge that it held, it also relaxed any new form among the lowest two that another learned potential found from those forms and 32 or more distortions. That search had two rounds, whose starts and forms are counted together, repeats included. The second had more and other distortions, and handed up to twice as many forms to r²SCAN. HSE06 relaxed the lowest of them and further starts, with the charge +2, +1, 0, −1, −2 or −3. Each charge's lowest state was then solved again, in every functional, with a free spin and a search for lower electronic states. A charge counts only if it stays at the defect. Its periodic images are removed by this study's own solution of Komsa and Pasquarello's model, with a Gaussian charge and a fitted dipole between layers of calculated permittivity, lined up at the far atoms. As a check, HSE06 relaxed each state again in a cell of twice the area, without that search. A layer's band edges are calculated apart, in the same functional on a k-mesh, and lined up by the potential at its inner atoms. They are the bulk material's, and lack a thin layer's confinement, though a monolayer's are those of the lone sheet. A crystal's have r²SCAN's shift from spin–orbit coupling, which nothing else has, and a glass's lie in the tails of its bands. No energy has vibrations or temperature.", "known_errors": "Against 10 measured levels of dangling bonds at Si and SiC under SiO₂, HSE06 was 0.58 eV off on average (28% of the gap). That failed our check, as it did no better between like cases than predicting no change. On Si its +1/0 levels were on average 0.31 eV too low (28%), and its 0/−1 levels 0.13 eV too high (12%). On SiC those of a C adatom over a second-layer C, which may not be the measured centre, were 2.01 eV too high (62%). Against 46 measured levels of main-group defects in bulk crystals, placed in the middle of such stacks' channels, HSE06 gave a value for 43, and was 0.13 eV off on average (7% of the gap). That missed our marks, but beat predicting no change between like cases. Against 24 measured levels of transition metals placed likewise, HSE06 was 0.18 eV off on average (13% of the gap). That passed our check. Against 9 measured levels in insulators, which are less surely assigned, HSE06 gave a value for 7, and was 0.54 eV off on average (8% of the insulator's calculated gap), mostly too low. That missed our marks, but beat predicting no change between like cases. Against 36 measured valence offsets at insulators, HSE06 was 0.73 eV off on average (36% of their size), mostly too low. That missed our marks, but beat predicting no change between like cases. HSE06's isotropic hyperfine couplings were a median of 22% from 9 measured ones. That missed our marks, but beat predicting no change between like cases. This stack's HSE06 barrier for holes from Si into amorphous HfO₂, as a mean over its interfaces, is 0.20 eV (8%) under the median of 6 laboratories' measurements, which span 0.6 eV. This stack's HSE06 barrier for electrons from the valence edge of Si into amorphous HfO₂, as a mean over its interfaces, is 0.07 eV (2%) under one laboratory's measurement. A 4×4 k-mesh moved r²SCAN's formation energies of seven defects by up to 0.03 eV (about 1%) in a stack on Si that is 12 Å wide, and a Si vacancy's by 0.18 eV (about 5%) in one of 11 Å. The search for forms had one round unless the method says two, and it can miss a lower one, above all in a glass. After one round, a harder search put some charge over 0.1 eV lower in r²SCAN in 18 of 70 random defects, by 0.55 eV on average (19% of those formation energies) and up to 1.3. After two, a third round did so in 8 of 50 others, by 0.47 eV on average (23% of those formation energies) and up to 1.0. A state with fewer than two unpaired electrons had our DFT code's light search for lower electronic states, and its standard one lowered none of 180 such states. In 139 defects, VASP's r²SCAN levels on the same structures differed by 0.02 eV on average (0.8% of the first layer's HSE06 gap).", "notes": ["In r²SCAN the search found a lower electronic state for charge −2, whose energy is given without a relaxation of its own.", "In HSE06 these atoms have left their sites in the clean stack, by up to 1.7 Å: in charge +2 and +1, Hf238. The energies and levels of such a charge include that rearrangement.", "In charge +2 it lies 7.7 Å into the Si from interface 1, the upper (001) face of Si under HfO₂.", "In charge +1 it lies 7.9 Å into the Si from interface 1, the upper (001) face of Si under HfO₂.", "At a level outside the gap of Si, one of the two charges would in time give its carrier to those bands. It stays at the defect here, since this thin cell's gap is wider or its own atoms hold it."], "conventions": "Edges, levels and orbitals count from each functional's own valence edge of Si, where that layer comes nearest to the defect. A formation energy has the Fermi level there, and exchanges atoms with hcp Hf and Si. A solid element has its r²SCAN structure, a dense k-mesh, and no spin unless it's Cr, Mn, Fe, Co or Ni. A hybrid's energy for a metal is a doubtful zero, as the program often warned there of an unstable state, and its search lowered Co and Ni by 0.1 to 0.3 eV an atom. Atoms keep their numbers in the clean stack. The near atoms' places count from the defect's centre, with z across the layers. Each is at its periodic image nearest that, so a bond may cross the cell's edge. An IAO charge is an atom's charge in our DFT code's intrinsic atomic orbitals. A distortion includes any shift of whole layers against each other, which so small a cell can exaggerate.", "the_site_in_the_clean_stack_in_HSE06": {"atoms": [{"atom": "Si56", "bonds_angstrom": ["Si 2.344", "Si 2.349", "Si 2.352", "Si 2.352"], "bond_angles_degrees": [107.8, 108.7, 109.2, 110.0, 110.1, 111.0], "iao_charge": 0.0}]}, "band_edges_eV": {"HSE06": {"Si": {"valence": 0.0, "conduction": 1.13}, "amorphous HfO₂": {"valence": -2.78, "conduction": 2.78}}, "HISS": {"Si": {"valence": 0.0, "conduction": 1.41}, "amorphous HfO₂": {"valence": -3.13, "conduction": 3.23}}, "TASK": {"Si": {"valence": 0.0, "conduction": 1.0}, "amorphous HfO₂": {"valence": -2.51, "conduction": 2.81}}, "r²SCAN": {"Si": {"valence": 0.0, "conduction": 0.76}, "amorphous HfO₂": {"valence": -2.25, "conduction": 2.19}}, "G₀W₀ from HSE06, in the bulk crystal, on HSE06's scale, with no like correction to the defect's levels": {"known_error": "G₀W₀'s edges aren't shown to be better than the hybrids'. It has no vertex terms or vibrations, its gap of Si is 1.41 eV, or 26% over the 1.12 measured at room temperature, and a start from r²SCAN made seven crystals' gaps 6 to 15% narrower.", "Si": {"valence": -0.55, "conduction": 0.86}}}, "lowest held charges as the Fermi level rises through the gap of Si": {"HSE06": ["0"], "HISS": ["+2", "0"], "TASK": ["0"], "r²SCAN": ["0"]}, "charge_transition_levels": [{"charges": "+2/+1", "eV": {"HSE06": 0.15, "HISS": 0.31, "TASK": -0.21, "r²SCAN": -0.07}, "against Si": {"in the gap": ["HSE06", "HISS"], "under the valence edge": ["TASK", "r²SCAN"]}, "in_HSE06": {"both_charges_can_be_the_lowest": false, "mass_weighted_distortion_angstrom_root_u": 7.7, "that without the shift of the whole Si against the rest": 6.9, "note": "The two charges differ in their bonds, so the distortion and any relaxation energy include that rebonding, which may have a barrier.", "from the edges of Si, eV": {"over_valence": 0.15, "under_conduction": 0.98}, "from the edges of amorphous HfO₂, eV": {"over_valence": 2.92, "under_conduction": 2.63}, "at the fixed atoms of charge +2": {"vertical_level_eV": 0.31, "relaxation_energy_eV": 0.17}, "at the fixed atoms of charge +1": {"vertical_level_eV": -0.24, "relaxation_energy_eV": 0.39}, "eV in a cell of twice the area": 0.07}}, {"charges": "+2/0", "eV": {"HSE06": -0.11, "HISS": 0.01, "TASK": -0.42, "r²SCAN": -0.3}, "against Si": {"under the valence edge": ["HSE06", "TASK", "r²SCAN"], "in the gap": ["HISS"]}, "in_HSE06": {"both_charges_can_be_the_lowest": true, "mass_weighted_distortion_angstrom_root_u": 29.4, "note": "The two charges differ in their bonds, so the distortion and any relaxation energy include that rebonding, which may have a barrier.", "from the edges of Si, eV": {"over_valence": -0.11, "under_conduction": 1.24}, "from the edges of amorphous HfO₂, eV": {"over_valence": 2.66, "under_conduction": 2.89}, "eV in a cell of twice the area": -0.11}}, {"charges": "+1/0", "eV": {"HSE06": -0.37, "HISS": -0.3, "TASK": -0.63, "r²SCAN": -0.52}, "against Si": {"under the valence edge": ["HSE06", "HISS", "TASK", "r²SCAN"]}, "in_HSE06": {"both_charges_can_be_the_lowest": false, "mass_weighted_distortion_angstrom_root_u": 24.2, "note": "The two charges differ in their bonds, so the distortion and any relaxation energy include that rebonding, which may have a barrier.", "from the edges of Si, eV": {"over_valence": -0.37, "under_conduction": 1.49}, "from the edges of amorphous HfO₂, eV": {"over_valence": 2.41, "under_conduction": 3.15}, "at the fixed atoms of charge +1": {"vertical_level_eV": 0.34, "relaxation_energy_eV": 0.71}, "eV in a cell of twice the area": -0.28}}], "U = E(q+1) + E(q−1) − 2E(q), in eV, by q": {"+1": {"HSE06": -0.52, "HISS": -0.61, "TASK": -0.42, "r²SCAN": -0.44}, "0": {"r²SCAN": 2.08}}, "charge_states": [{"charge": "+2", "formation_energy_eV": {"HSE06": 2.71, "HISS": 2.72, "r²SCAN": 2.92}, "in_HSE06": {"net_spin_moment_mu_B": 0, "atoms": [{"atom": "Hf238", "bonds_angstrom": {"Si64": 2.565, "Si46": 2.566, "Si61": 2.575, "Si70": 2.706, "Si49": 2.706, "Si67": 2.743, "Si57": 3.09, "Si62": 3.109}, "iao_charge": 0.54}, {"atom": "O123", "bonds_angstrom": {"Si5": 1.628, "Hf169": 2.075}, "bond_angles_degrees": [138.0], "iao_charge": -0.87, "iao_charge_in_the_clean_stack": -0.88}, {"atom": "Hf211", "bonds_angstrom": {"O181": 1.99, "O184": 1.995, "O175": 2.051, "O131": 2.054, "O202": 2.079}, "iao_charge": 1.55, "iao_charge_in_the_clean_stack": 1.56}], "new_bonds_angstrom": {"Si46–Hf238": 2.57, "Si49–Hf238": 2.71, "Si57–Hf238": 3.09, "Si61–Hf238": 2.57, "Si62–Hf238": 3.11, "Si64–Hf238": 2.57, "Si67–Hf238": 2.74, "Si70–Hf238": 2.71}, "broken_bonds_angstrom": {"O123–Hf211": 2.99}, "largest_move_of_a_host_atom_angstrom": {"within 5 Å": 0.23, "beyond": 0.39}, "localised_orbitals": [{"eV": 0.34, "spin": "both", "filling": 0.0, "share_on_the_near_atoms": 0.56, "largest_shares": {"Si47": 0.29}}, {"eV": 0.64, "spin": "both", "filling": 0.0, "share_on_the_near_atoms": 0.57, "largest_shares": {"Hf238": 0.19, "Si61": 0.05, "Si64": 0.05, "Si57": 0.04}}, {"eV": 0.74, "spin": "both", "filling": 0.0, "share_on_the_near_atoms": 0.62, "largest_shares": {"Hf238": 0.21, "Si61": 0.05, "Si46": 0.04, "Si64": 0.04}}], "included_correction_for_periodic_images_eV": 0.2, "near_atoms_angstrom": {"Si47": [-1.78, 0.83, -0.74], "Hf238": [0.53, -1.46, 1.43], "Si64": [0.8, 1.06, 1.84], "Si46": [0.92, -1.85, -1.07], "Si40": [-0.41, 2.19, -2.1], "Si61": [-2.01, -1.71, 1.77], "Si51": [2.28, 2.28, 0.53], "Si35": [2.39, -0.51, -2.27], "Si32": [0.97, 0.89, -3.47], "Si39": [-3.13, -0.54, -2.11], "Si48": [0.9, 3.62, -0.79], "Si43": [3.63, 0.88, -0.83], "Si55": [-3.17, 2.2, 0.58], "Si67": [2.23, -0.39, 3.31], "Si49": [2.3, -3.25, 0.45], "Si38": [-0.45, -3.29, -2.28], "Si72": [-0.58, 2.27, 3.29], "Si57": [3.57, -1.81, 1.9], "Si70": [-0.55, -3.14, 3.25], "Si62": [0.85, -4.52, 1.87], "Si5": [-2.95, 4.88, -7.58], "O123": [-3.4, -5.17, -8.91], "O181": [-3.66, 3.27, -10.36], "Hf169": [-2.48, -4.22, -10.51], "O202": [4.42, 3.03, -10.82], "Hf211": [-5.03, 4.51, -11.1], "O175": [4.2, -5.18, -11.24], "O131": [-3.64, -5.06, -11.83], "O184": [-5.05, 4.07, -13.05]}}, "change of HSE06's formation energy in a cell of twice the area, eV": 0.11, "higher_forms_without_the_electronic_search": {"HSE06": [{"eV_higher": 0.06, "net_spin_moment_mu_B": 0, "new_bonds_angstrom": {"Si32–Hf238": 3.04, "Si35–Hf238": 2.72, "Si40–Hf238": 2.71, "Si43–Hf238": 3.14, "Si46–Hf238": 2.56, "Si47–Hf238": 2.58, "Si48–Hf238": 3.17, "Si51–Hf238": 2.75, "Si64–Hf238": 2.58}, "broken_bonds_angstrom": {"O123–Hf211": 2.95}}], "r²SCAN": [{"eV_higher": 0.05, "net_spin_moment_mu_B": 0, "new_bonds_angstrom": {"Si47–Hf238": 2.56, "Si55–Hf238": 2.72, "Si60–Hf238": 3.1, "Si61–Hf238": 2.56, "Si63–Hf238": 3.11, "Si64–Hf238": 2.57, "Si71–Hf238": 2.74, "Si72–Hf238": 2.71}}, {"eV_higher": 0.17, "net_spin_moment_mu_B": 0, "new_bonds_angstrom": {"Si29–Hf238": 3.11, "Si38–Hf238": 2.72, "Si39–Hf238": 2.71, "Si42–Hf238": 3.2, "Si45–Hf238": 3.2, "Si46–Hf238": 2.57, "Si47–Hf238": 2.56, "Si53–Hf238": 2.8, "Si61–Hf238": 2.55}, "broken_bonds_angstrom": {"O123–Hf211": 3.06}}]}}, {"charge": "+1", "formation_energy_eV": {"HSE06": 2.86, "HISS": 3.03, "r²SCAN": 2.84}, "in_HSE06": {"net_spin_moment_mu_B": 1, "atoms": [{"atom": "Hf238", "bonds_angstrom": {"Si61": 2.533, "Si46": 2.541, "Si64": 2.546, "Si70": 2.879, "Si49": 2.906, "Si67": 2.989, "Si47": 3.147}, "iao_charge": 0.59}], "new_bonds_angstrom": {"Si46–Hf238": 2.54, "Si47–Hf238": 3.15, "Si49–Hf238": 2.91, "Si61–Hf238": 2.53, "Si64–Hf238": 2.55, "Si67–Hf238": 2.99, "Si70–Hf238": 2.88}, "largest_move_of_a_host_atom_angstrom": {"within 5 Å": 0.46, "beyond": 0.14}, "hirshfeld_spins": {"Hf238": 0.16, "Si47": 0.15, "Si46": 0.07, "Si61": 0.06}, "hyperfine_couplings_MHz": [{"atom": "Si47", "isotope": "Si-29", "isotropic": -164.1, "principal_values": [-204.9, -144.0, -143.4]}, {"atom": "Si46", "isotope": "Si-29", "isotropic": -19.4, "principal_values": [-38.3, -10.4, -9.6]}, {"atom": "Si61", "isotope": "Si-29", "isotropic": -22.2, "principal_values": [-38.0, -15.0, -13.7]}, {"atom": "Hf238", "isotope": "Hf-177", "isotropic": 26.8, "principal_values": [22.4, 23.7, 34.2]}], "localised_orbitals": [{"eV": -0.19, "spin": "up", "filling": 1.0, "share_on_the_near_atoms": 0.5, "largest_shares": {"Hf238": 0.09, "Si47": 0.09, "Si46": 0.05, "Si61": 0.04}}, {"eV": 0.29, "spin": "down", "filling": 0.0, "share_on_the_near_atoms": 0.61, "largest_shares": {"Si47": 0.14, "Hf238": 0.12, "Si46": 0.06, "Si61": 0.05}}], "included_correction_for_periodic_images_eV": 0.06, "near_atoms_angstrom": {"Hf238": [0.25, -1.23, 1.17], "Si47": [-1.61, 0.62, -0.57], "Si64": [0.86, 1.12, 1.93], "Si46": [0.95, -1.92, -1.18], "Si40": [-0.48, 2.12, -2.06], "Si51": [2.28, 2.29, 0.51], "Si61": [-2.13, -1.79, 1.83], "Si35": [2.39, -0.51, -2.3], "Si32": [0.93, 0.88, -3.47], "Si39": [-3.09, -0.52, -2.07], "Si48": [0.87, 3.59, -0.82], "Si43": [3.62, 0.87, -0.83], "Si55": [-3.13, 2.12, 0.52], "Si49": [2.24, -3.22, 0.44], "Si67": [2.19, -0.4, 3.28], "Si72": [-0.61, 2.29, 3.3], "Si38": [-0.49, -3.33, -2.32], "Si70": [-0.55, -3.1, 3.21]}}, "change of HSE06's formation energy in a cell of twice the area, eV": 0.03, "higher_forms_without_the_electronic_search": {"HSE06": [{"eV_higher": 0.04, "net_spin_moment_mu_B": 1, "new_bonds_angstrom": {"Si46–Hf238": 2.61, "Si47–Hf238": 2.76, "Si61–Hf238": 2.53, "Si64–Hf238": 2.57}}], "r²SCAN": [{"eV_higher": 0.03, "net_spin_moment_mu_B": 1, "new_bonds_angstrom": {"Si46–Hf238": 2.58, "Si47–Hf238": 2.77, "Si61–Hf238": 2.52, "Si64–Hf238": 2.56}}, {"eV_higher": 0.07, "net_spin_moment_mu_B": 1, "new_bonds_angstrom": {"Si46–Hf238": 3.08, "Si47–Hf238": 2.53, "Si55–Hf238": 2.98, "Si61–Hf238": 2.52, "Si64–Hf238": 2.53, "Si71–Hf238": 3.02, "Si72–Hf238": 2.93}}]}}, {"charge": "0", "formation_energy_eV": {"HSE06": 2.49, "HISS": 2.73, "r²SCAN": 2.33}, "in_HSE06": {"net_spin_moment_mu_B": 0, "atoms": [{"atom": "Hf238", "bonds_angstrom": {"Si46": 2.529, "Si47": 2.53, "Si64": 2.547, "Si61": 2.781}, "bond_angles_degrees": [85.6, 85.9, 86.9, 119.1, 119.6, 120.0], "iao_charge": 0.64}], "new_bonds_angstrom": {"Si46–Hf238": 2.53, "Si47–Hf238": 2.53, "Si61–Hf238": 2.78, "Si64–Hf238": 2.55}, "largest_move_of_a_host_atom_angstrom": {"within 5 Å": 0.39, "beyond": 0.12}, "included_correction_for_periodic_images_eV": 0.0, "near_atoms_angstrom": {"Hf238": [0.0, 0.0, 0.0], "Si46": [0.91, -2.16, -0.96], "Si47": [-2.16, 0.95, -0.9], "Si64": [0.95, 0.93, 2.17], "Si61": [-1.61, -1.58, 1.63], "Si40": [-0.59, 2.24, -2.16], "Si35": [2.23, -0.57, -2.18], "Si51": [2.22, 2.23, 0.62], "Si32": [0.83, 0.86, -3.43], "Si43": [3.54, 0.84, -0.79], "Si48": [0.82, 3.56, -0.78], "Si49": [2.27, -3.26, 0.56], "Si72": [-0.56, 2.27, 3.31], "Si39": [-3.34, -0.53, -2.25], "Si55": [-3.33, 2.31, 0.55], "Si38": [-0.55, -3.34, -2.31], "Si67": [2.32, -0.49, 3.38]}}, "change of HSE06's formation energy in a cell of twice the area, eV": 0.12, "higher_forms_without_the_electronic_search": {"r²SCAN": [{"eV_higher": 0.12, "net_spin_moment_mu_B": 0, "new_bonds_angstrom": {"Si46–Hf238": 2.57, "Si47–Hf238": 2.57, "Si61–Hf238": 2.61, "Si64–Hf238": 2.58}}, {"eV_higher": 0.31, "net_spin_moment_mu_B": 0, "new_bonds_angstrom": {"Si46–Hf238": 2.53, "Si47–Hf238": 2.79, "Si61–Hf238": 2.5, "Si64–Hf238": 2.54}}, {"eV_higher": 0.38, "net_spin_moment_mu_B": 0, "new_bonds_angstrom": {"Si46–Hf238": 2.8, "Si47–Hf238": 2.53, "Si61–Hf238": 2.52, "Si64–Hf238": 2.52}}]}}], "HSE06's levels beyond that range, without the electronic search, eV": {"0/−1": 1.65, "0/−2": 1.47, "0/−3": 1.57}, "charges_tried_and_not_held": {"r²SCAN": {"−4": "an electron lay in the stack's own empty states, wholly or in part"}}, "agreement_of_the_functionals": {"formation_energies_of_one_sign": "3 of 3"}, "run_times": ["r²SCAN relaxation in our DFT code (237 atoms): 120 s on 16 vCPUs (AMD EPYC).", "search of the defect's forms with the learned potential PET-MAD, 2 runs (237 atoms): 240 to 385 s each on 16 vCPUs (AMD EPYC).", "r²SCAN single point with a search for lower states in our DFT code (237 atoms): 243 s on 16 vCPUs (AMD EPYC).", "r²SCAN rough single points on the proposed forms in our DFT code, 4 runs (237 atoms): 115 to 209 s each on 16 vCPUs (AMD EPYC 9755).", "r²SCAN relaxation in our DFT code, 41 runs (237 atoms): 9 to 49 s each on one H100.", "relaxations with a learned potential, and not DFT, 9 runs (237 atoms): 4 to 13 s each on one shared H100.", "r²SCAN single point with a search for lower states in our DFT code, 6 runs (237 atoms): 16 to 46 s each on one H100.", "HSE06 relaxation in our DFT code (237 atoms): 712 s on 16 vCPUs (AMD EPYC).", "HSE06 single point with a search for lower states in our DFT code (237 atoms): 1,194 s on 32 vCPUs (AMD EPYC).", "HSE06 relaxation in our DFT code, 12 runs (237 to 474 atoms): 22 to 114 s each on one H100.", "HSE06 single point with a search for lower states in our DFT code, 6 runs (237 atoms): 56 to 70 s each on one H100.", "HISS single point with a search for lower states in our DFT code, 3 runs (237 atoms): 85 to 104 s each on one H100.", "HISS single point with a search for lower states in our DFT code (237 atoms): 1,365 s on 32 vCPUs (AMD EPYC).", "TASK single point with a search for lower states in our DFT code, 3 runs (237 atoms): 16 to 35 s each on one H100.", "TASK single point with a search for lower states in our DFT code (237 atoms): 240 s on 16 vCPUs (AMD EPYC).", "HSE06 relaxation in our DFT code (474 atoms): 61 s on one H200."]}